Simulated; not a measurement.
{"formula": "Na2Si2O5", "space_group": "P2_1/c", "property": "surface energy and band edges", "of": {"face": "(1 1 0)", "termination": "O, with Na2O3 at 0.26 Å beneath it as cut"}, "method": {"name": "r²SCAN on a slab, with HSE06 for the band edges that are marked so", "program": "dft", "known_error": "In our tests on ten faces, ionisation energies were on average 0.4 eV off in HSE06 and 0.8 in r²SCAN, and up to 1.1 and 1.7 too low (MgO), and seven faces' affinities 0.3 and 0.4 eV off on average, and up to 0.9 and 1.2; the surface energy is untested."}, "notes": ["The cut parts groups that share a corner in the crystal, and leaves the bridging O on only one of them. Such a face may bond again in a way that wasn't found, and lie much lower.", "The band edges are the crystal's own, and leave out the face's states in the gap.", "The cut breaks 10.6 Na–O (2.29 to 2.58 Å) and 3.5 Si–O (1.64 to 1.65 Å) bonds per nm², for the two new faces together.", "The slab is bare and stoichiometric. A learned potential (PET-OMat) chose its cut and starting positions, from which r²SCAN relaxed it, with its middle held. A reconstruction may have been missed.", "The remaining notes are on the crystal's structure and ground state.", "The gap in r²SCAN is typically 20 to 30% too narrow, by our tests."], "caution": "Some of these results are doubtful; see the notes after them.", "structure": {"cell": {"a": 8.109, "b": 4.835, "c": 12.255, "beta": 104.01}, "sites": [["Na", "4e", 0.1204, 0.2467, 0.0565], ["Na", "4e", 0.363, 0.7246, 0.5275], ["Si", "4e", 0.0975, 0.7031, 0.2232], ["Si", "4e", 0.4728, 0.6817, 0.8183], ["O", "4e", 0.0485, 0.1252, 0.7326], ["O", "4e", 0.1103, 0.7323, 0.5986], ["O", "4e", 0.2743, 0.7457, 0.8202], ["O", "4e", 0.4055, 0.244, 0.5629], ["O", "4e", 0.4837, 0.1469, 0.2865]], "relaxed_in": "r²SCAN", "starting_structure": "a measured one from the Crystallography Open Database", "slab": {"atoms": 180, "thickness_A": 20.6, "surface_cell": {"a": 9.44, "b": 12.26, "gamma": 102.0}}}, "values": {"surface_energy_J_per_m2": 1.16, "ionisation_energy_eV": 7.2, "electron_affinity_eV": 1.94, "ionisation_energy_hse06_eV": 8.03, "electron_affinity_hse06_eV": 1.66, "gap_at_face_eV": 3.88, "filled_surface_states_above_valence_top_eV": 1.39, "tensile_surface_stress_averaged_over_directions_N_per_m": -0.2, "outer_atoms_move_out_from_slab_middle_A": {"O": -0.04}}, "ground_state": {"method": "r²SCAN", "program": "dft", "energy_above_hull_meV_per_atom": 0, "magnetic_order": "none"}, "notes_on_the_results": {"notes": ["Relaxing forms new Si–O bonds of 1.65 Å in place of severed ones.", "It moves Si atoms by up to 1.5 Å, so the values are of a face that has rearranged, and may no longer end as it was cut.", "The face's states suggest that broken Si–O bonds are left dangling, and a face that rebonds can have a far lower energy and other band edges."]}, "run_times": {"this_property": ["The learned potential PET-OMat, first guess at the structure, which DFT may not use (36 atoms): 11 s on 4 vCPUs (AMD EPYC).", "The learned potential PET-OMat, screening and relaxations of candidate slabs, 4 runs: from 3.4 min (at most 128 atoms, 1 face) to 15 min (at most 128 atoms, 12 faces) on 16 vCPUs (AMD EPYC), summing to 32 min.", "r²SCAN relaxation in a fixed cell, 8 runs (cell with vacuum): from 18 s (36 atoms, 8 k-points, 5 steps) to 2.5 min (180 atoms, 4 k-points, 7 steps) on 16 vCPUs (AMD EPYC), summing to 6.3 min.", "r²SCAN single point, 14 runs: from 7 s (36 atoms, 45 k-points) to 97 s (180 atoms, 6 k-points, cell with vacuum) on 16 vCPUs (AMD EPYC), summing to 6.2 min.", "r²SCAN single point (36 atoms, 6 k-points, cell with vacuum): 13 s on 4 vCPUs (AMD EPYC).", "r²SCAN single point with band energies, 4 runs (cell with vacuum): from 46 s (72 atoms, 15 k-points, bands at 29 k-points) to 2.9 min (180 atoms, 6 k-points, bands at 14 k-points) on 16 vCPUs (AMD EPYC), summing to 7.8 min.", "r²SCAN single point with band energies, 2 runs (36 atoms, bands at 1 k-point): 9 s (12 k-points) and 10 s (18 k-points) on 4 vCPUs (AMD EPYC).", "HSE06 single point with band energies (36 atoms, 12 k-points, bands at 2 k-points): 19 s on 16 vCPUs (AMD EPYC).", "HSE06 single point, 4 runs (cell with vacuum): from 38 s (36 atoms, 6 k-points) to 94 s (108 atoms, 2 k-points) on 16 vCPUs (AMD EPYC), summing to 4.5 min.", "Together these used 15 vCPU-hours.", "These runs were for 4 cuts of its faces together."]}}